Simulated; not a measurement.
{"molecule": "iPrOH", "what": "How isopropanol ionises, takes up an electron and breaks into ions, in the gas", "formula": "C3H8O", "smiles": "CC(C)O", "about": "Each species is calculated as one molecule in vacuum, in its lowest form found. Molecules are chosen to fill series, and some have never been made.", "series": ["The ions of the hydroxyl compounds ROH, in the gas", "Ions by the loss of CH3 from the hydroxyl compounds ROH, in the gas", "Ions by the loss of OH from the hydroxyl compounds ROH, in the gas", "Ions by the loss of H from the hydroxyl compounds ROH, in the gas"], "method": {"program": "PySCF 2.15.1, with density fitting. Our own code converges most of its orbitals, by direct minimisation, moves the atoms, and does some of its sums in a faster order.", "structures": "Relaxed in ωB97X-D3(BJ) and def2-TZVP (def2-SVP on C and H past 12 atoms), with core potentials beyond Kr, and with diffuse s and p functions for an anion. Differences of its forces gave the harmonic vibrations. Hirshfeld's charges and spins rest on spherical, spin-restricted Hartree–Fock atoms in their ground configurations, with fractional fillings.", "search": "A neutral's shapes, conformers and spins were searched with the learned potential OrbMol-v2, and then with DFT. Each ion was relaxed in its likely spins, first in def2-SVP, from the neutral's structure, from forms that the potential proposed and, with up to 8 atoms, from stretched and bent ones. It's the lowest form that any start reached, even if its bonds changed. Other isomers weren't searched for, and may lie lower.", "energies": "Differences of single points on those structures, with all electrons and scalar relativity (X2C), in x2c-TZVPPall with diffuse s, p and d functions (on H, x2c-TZVPall with a diffuse s). Each electronic state is the lowest found in ωB97X-D3(BJ), and the other methods start from it. Open shells are unrestricted, and so is a singlet where that was found to lower it. The main method is ωB97M-V, whose VV10 term is added after convergence, and B2GP-PLYP is a double hybrid. Each species has the spin that is lowest in ωB97M-V, unless all three other functionals put another lower. PBE0, and r²SCAN more so, tend to spread a hole or an extra electron too widely, which makes such ions too stable. An anion counts only if it holds its electron, in ωB97M-V and at its own structure, since the energy of one that doesn't depends on the basis.", "CCSD(T)": "On BHandHLYP's determinant of the same state, in x2c-QZVPPall with diffuse s to f functions (on H, x2c-TZVPPall with diffuse s and p). The empty orbitals are cut to the natural ones with fillings over about 10⁻⁴, and MP2 adds the rest. The valence is correlated, with the outer core of groups 1 to 12 and the filled d shell of groups 13 and 14. It isn't extrapolated to a complete basis.", "shared_terms": "Every method's value includes the same spin–orbit shift, from two-component X2C with Boettger's screening, in a split-valence basis, with 30% exact and 70% non-collinear Slater exchange, whose spin part is scaled where a transition metal's spin would otherwise change. In tests that scaling itself lowered a state by up to 0.14 eV (2% of an ionisation energy), and which states had it isn't recorded. The shift can also miss much of a degenerate level's lowering, which matters most in small radicals of heavy metals. Adiabatic values and thresholds are for 0 K, with the same unscaled zero-point energies. Vertical ones have none. An affinity is positive where the anion lies below the neutral.", "neutrals_whose_search_was_refined_in_PBE0-D3(BJ)_in_dft": ["iPrOH", "CH3", "iPr", "OH", "OiPr"]}, "checks_against_measurements": ["On 58 measured vertical ionisation energies of main-group molecules (all closed-shell, and mostly halides, hydrides and organics), ωB97M-V is off by a mean of 0.14 eV (1.3%), which passes the limit of 3% that was set beforehand, as do its trends. Its mean signed error is -0.7%, and its largest is 0.64 eV. Its differences between related molecules are 8% off, and 123 of the 123 that are clearly not zero have the right sign. The other methods' mean errors are PBE0-D3(BJ) 2.6% on 58, r²SCAN-D4 3.9% on 58, B2GP-PLYP-D3(BJ) 1.5% on 58, CCSD(T) 0.8% on 57.", "On 34 measured adiabatic ionisation energies of main-group molecules (mostly small hydrides, halides and alkyls, and none of Ga, In, Sn or Zn), ωB97M-V is off by a mean of 0.16 eV (1.6%), which passes the limit of 3% that was set beforehand, as do its trends. Its mean signed error is -1.5%, and its largest is 0.49 eV. Its differences between related molecules are 6% off, and 62 of the 63 that are clearly not zero have the right sign. The other methods' mean errors are PBE0-D3(BJ) 2.0% on 52, r²SCAN-D4 2.6% on 52, B2GP-PLYP-D3(BJ) 1.4% on 52, CCSD(T) 0.7% on 52. Cases that ωB97M-V was probably fitted to don't count for it.", "On 16 measured thresholds of dissociative ionisation (of halomethanes, three hydrides and three carbonyls), ωB97M-V is off by a mean of 0.25 eV (2.1%), which passes the limit of 3% that was set beforehand, as do its trends. Its mean signed error is -2.1%, and its largest is 0.86 eV. Its differences between related molecules are 8% off, and 20 of the 21 that are clearly not zero have the right sign. The other methods' mean errors are PBE0-D3(BJ) 0.8% on 16, r²SCAN-D4 2.1% on 16, B2GP-PLYP-D3(BJ) 4.0% on 16, CCSD(T) 1.0% on 14.", "Vertical affinities and the other thresholds have no check of their own."], "check_of_the_search": "120 of these molecules, of up to 25 atoms, were drawn at random and calculated again from other starts, with twice the search. Of 63 main-group ones, 59 kept their ionisation energies and adiabatic affinity within 0.05 eV (about 0.5% of an ionisation energy), and in 1 a value changed by over 0.2 eV or only one search found the ion. Of 57 with a transition metal, 54 kept their ionisation energies and adiabatic affinity within 0.05 eV (about 0.5% of an ionisation energy), and in none a value changed by over 0.2 eV or only one search found the ion.", "check_in_a_second_code": "Psi4 1.11 repeated ωB97M-V's single points for 56 small molecules drawn at random, from its own first guess and with no search for the electronic state. Of 99 adiabatic ionisation energies and affinities, 88 agree within 0.02 eV (about 0.2% of an ionisation energy, or 1% of an affinity), and 9 differ by over 0.1 eV. In 8 of those Psi4's total energies are the higher, as they would be if it stopped in a higher state. The median difference is 0.3 meV. ", "ionisation": {"vertical_ionisation_energy": {"eV": {"ωB97M-V": 10.37, "PBE0-D3(BJ)": 10.2, "r²SCAN-D4": 10.03, "B2GP-PLYP-D3(BJ)": 10.53, "CCSD(T)": 10.58}, "agreement": "They agree on its sign, and span 0.55 eV (5% of ωB97M-V's).", "of_which_eV": {"spin–orbit": 0.0}}, "adiabatic_ionisation_energy": {"eV": {"ωB97M-V": 9.84, "PBE0-D3(BJ)": 9.7, "r²SCAN-D4": 9.56, "B2GP-PLYP-D3(BJ)": 9.87, "CCSD(T)": 10.03}, "agreement": "They agree on its sign, and span 0.47 eV (5% of ωB97M-V's).", "of_which_eV": {"zero-point": -0.07, "spin–orbit": 0.0}}, "the_ion's_relaxation_from_the_neutral's_structure_in_ωB97M-V_eV": -0.46, "the_orbital_that_is_emptied_in_ωB97M-V": {"percent_on": {"O 2p": 64, "C 2p": 19, "H 1s": 15}, "rms_radius_Å": 1.4, "without_that_electron_it_is_a": "doublet"}}, "attachment": {"notes": ["At the neutral's structure, iPrOH⁻ isn't bound in these calculations, so no vertical affinity is given.", "No form of iPrOH⁻ was found that holds its electron and lies less than 1 eV above iPrOH, in ωB97X-D3(BJ) and without zero-point energy."]}, "breaking": {"a_threshold_is": "The least energy that an electron has to bring, for two parts at rest in their lowest forms. An ion can appear later than that, since no barrier or rate of breaking is calculated, and attachment happens only at the molecule's resonances, which aren't calculated either. A negative threshold means that the step gives out energy. To break a bond into neutrals or an ion pair, an electron usually has to excite the molecule first, which can take several eV more than the energy given. Only the breaks that are listed were calculated, and another, such as one within a ligand or the loss of H2 or HX, may need less.", "breaks": [{"parts": [{"species": "CH3CHOH", "spins": {"CH3CHOH": "doublet", "CH3CHOH⁺": "singlet", "CH3CHOH⁻": "singlet"}, "in_ωB97M-V_eV": {"adiabatic ionisation energy": 6.62, "adiabatic electron affinity": -0.29}}, {"species": "CH3", "name": "methyl radical", "spins": {"CH3": "doublet", "CH3⁺": "singlet", "CH3⁻": "singlet"}, "in_ωB97M-V_eV": {"adiabatic ionisation energy": 9.74, "adiabatic electron affinity": 0.05}}], "thresholds": [{"bond dissociation energy at 0 K": "iPrOH → CH3CHOH + CH3", "eV": {"ωB97M-V": 3.66, "PBE0-D3(BJ)": 3.51, "r²SCAN-D4": 3.27, "B2GP-PLYP-D3(BJ)": 3.55, "CCSD(T)": 3.67}, "agreement": "They agree on its sign, and span 0.40 eV (11% of ωB97M-V's).", "of_which_eV": {"zero-point": -0.34, "spin–orbit": 0.0}}, {"dissociative ionisation": "e⁻ + iPrOH → CH3CHOH⁺ + CH3 + 2 e⁻", "eV": {"ωB97M-V": 10.28, "PBE0-D3(BJ)": 10.27, "r²SCAN-D4": 10.08, "B2GP-PLYP-D3(BJ)": 10.24, "CCSD(T)": 10.39}, "agreement": "They agree on its sign, and span 0.31 eV (3% of ωB97M-V's).", "of_which_eV": {"zero-point": -0.27, "spin–orbit": 0.0}, "dissociation_energy_of_iPrOH⁺_into_these_in_ωB97M-V_eV": 0.44}, {"dissociative ionisation": "e⁻ + iPrOH → CH3CHOH + CH3⁺ + 2 e⁻", "eV": {"ωB97M-V": 13.39, "PBE0-D3(BJ)": 13.5, "r²SCAN-D4": 13.42, "B2GP-PLYP-D3(BJ)": 13.33, "CCSD(T)": 13.48}, "agreement": "They agree on its sign, and span 0.17 eV (1% of ωB97M-V's).", "of_which_eV": {"zero-point": -0.3, "spin–orbit": 0.0}, "dissociation_energy_of_iPrOH⁺_into_these_in_ωB97M-V_eV": 3.55}, {"dissociative attachment": "e⁻ + iPrOH → CH3CHOH⁻ + CH3", "eV": {"ωB97M-V": 3.95, "PBE0-D3(BJ)": 4.0, "r²SCAN-D4": 3.76, "B2GP-PLYP-D3(BJ)": 3.93, "CCSD(T)": 3.91}, "agreement": "They agree on its sign, and span 0.24 eV (6% of ωB97M-V's).", "of_which_eV": {"zero-point": -0.4, "spin–orbit": 0.0}}, {"dissociative attachment": "e⁻ + iPrOH → CH3CHOH + CH3⁻", "eV": {"ωB97M-V": 3.6, "PBE0-D3(BJ)": 3.58, "r²SCAN-D4": 3.4, "B2GP-PLYP-D3(BJ)": 3.6, "CCSD(T)": 3.62}, "agreement": "They agree on its sign, and span 0.22 eV (6% of ωB97M-V's).", "of_which_eV": {"zero-point": -0.37, "spin–orbit": 0.0}}, {"ion pair": "e⁻ + iPrOH → CH3CHOH⁺ + CH3⁻ + e⁻", "eV": {"ωB97M-V": 10.22, "PBE0-D3(BJ)": 10.34, "r²SCAN-D4": 10.21, "B2GP-PLYP-D3(BJ)": 10.28, "CCSD(T)": 10.33}, "agreement": "They agree on its sign, and span 0.13 eV (1% of ωB97M-V's).", "of_which_eV": {"zero-point": -0.3, "spin–orbit": 0.0}}]}, {"parts": [{"species": "iPr", "name": "isopropyl radical", "spins": {"iPr": "doublet", "iPr⁺": "singlet", "iPr⁻": "singlet"}, "in_ωB97M-V_eV": {"adiabatic ionisation energy": 7.24, "adiabatic electron affinity": -0.29}}, {"species": "OH", "name": "hydroxyl radical", "spins": {"OH": "doublet", "OH⁺": "triplet", "OH⁻": "singlet"}, "in_ωB97M-V_eV": {"adiabatic ionisation energy": 12.98, "adiabatic electron affinity": 1.7}}], "thresholds": [{"bond dissociation energy at 0 K": "iPrOH → iPr + OH", "eV": {"ωB97M-V": 4.0, "PBE0-D3(BJ)": 3.85, "r²SCAN-D4": 3.71, "B2GP-PLYP-D3(BJ)": 3.92, "CCSD(T)": 4.02}, "agreement": "They agree on its sign, and span 0.31 eV (8% of ωB97M-V's).", "of_which_eV": {"zero-point": -0.32, "spin–orbit": 0.0}}, {"dissociative ionisation": "e⁻ + iPrOH → iPr⁺ + OH + 2 e⁻", "eV": {"ωB97M-V": 11.24, "PBE0-D3(BJ)": 11.22, "r²SCAN-D4": 11.13, "B2GP-PLYP-D3(BJ)": 11.25, "CCSD(T)": 11.44}, "agreement": "They agree on its sign, and span 0.31 eV (3% of ωB97M-V's).", "of_which_eV": {"zero-point": -0.31, "spin–orbit": 0.0}, "dissociation_energy_of_iPrOH⁺_into_these_in_ωB97M-V_eV": 1.41}, {"dissociative ionisation": "e⁻ + iPrOH → iPr + OH⁺ + 2 e⁻", "eV": {"ωB97M-V": 16.98, "PBE0-D3(BJ)": 16.8, "r²SCAN-D4": 16.7, "B2GP-PLYP-D3(BJ)": 16.85, "CCSD(T)": 16.95}, "agreement": "They agree on its sign, and span 0.28 eV (2% of ωB97M-V's).", "of_which_eV": {"zero-point": -0.36, "spin–orbit": 0.0}, "dissociation_energy_of_iPrOH⁺_into_these_in_ωB97M-V_eV": 7.14}, {"dissociative attachment": "e⁻ + iPrOH → iPr⁻ + OH", "eV": {"ωB97M-V": 4.3, "PBE0-D3(BJ)": 4.25, "r²SCAN-D4": 4.13, "B2GP-PLYP-D3(BJ)": 4.27, "CCSD(T)": 4.25}, "agreement": "They agree on its sign, and span 0.17 eV (4% of ωB97M-V's).", "of_which_eV": {"zero-point": -0.37, "spin–orbit": 0.0}}, {"dissociative attachment": "e⁻ + iPrOH → iPr + OH⁻", "eV": {"ωB97M-V": 2.3, "PBE0-D3(BJ)": 2.27, "r²SCAN-D4": 2.09, "B2GP-PLYP-D3(BJ)": 2.18, "CCSD(T)": 2.24}, "agreement": "They agree on its sign, and span 0.21 eV (9% of ωB97M-V's).", "of_which_eV": {"zero-point": -0.32, "spin–orbit": 0.0}}, {"ion pair": "e⁻ + iPrOH → iPr⁺ + OH⁻ + e⁻", "eV": {"ωB97M-V": 9.54, "PBE0-D3(BJ)": 9.64, "r²SCAN-D4": 9.52, "B2GP-PLYP-D3(BJ)": 9.51, "CCSD(T)": 9.66}, "agreement": "They agree on its sign, and span 0.15 eV (2% of ωB97M-V's).", "of_which_eV": {"zero-point": -0.3, "spin–orbit": 0.0}}]}, {"parts": [{"species": "OiPr", "name": "isopropoxyl radical", "spins": {"OiPr": "doublet", "OiPr⁺": "singlet", "OiPr⁻": "singlet"}, "in_ωB97M-V_eV": {"adiabatic ionisation energy, to OiPr⁺ (rearranged)": 5.56, "adiabatic electron affinity": 1.72}, "notes": ["OiPr⁺ has 1 stretched or broken C–H bond (1.89 Å) and 1 new O–H contact at a bonding distance (0.98 Å).", "In the search's def2-SVP, the lowest form with the neutral's bonds is a triplet 4.2 eV higher, which may not be a minimum."]}, {"species": "H", "name": "hydrogen atom", "spins": {"H": "doublet", "H⁺": "singlet", "H⁻": "singlet"}, "in_ωB97M-V_eV": {"adiabatic ionisation energy": 13.45, "adiabatic electron affinity": 0.76}}], "thresholds": [{"bond dissociation energy at 0 K": "iPrOH → OiPr + H", "eV": {"ωB97M-V": 4.42, "PBE0-D3(BJ)": 4.27, "r²SCAN-D4": 4.22, "B2GP-PLYP-D3(BJ)": 4.4, "CCSD(T)": 4.5}, "agreement": "They agree on its sign, and span 0.28 eV (6% of ωB97M-V's).", "of_which_eV": {"zero-point": -0.37, "spin–orbit": 0.0}}, {"dissociative ionisation": "e⁻ + iPrOH → OiPr⁺ (rearranged) + H + 2 e⁻", "eV": {"ωB97M-V": 9.98, "PBE0-D3(BJ)": 9.92, "r²SCAN-D4": 9.91, "B2GP-PLYP-D3(BJ)": 9.99, "CCSD(T)": 10.16}, "agreement": "They agree on its sign, and span 0.25 eV (3% of ωB97M-V's).", "of_which_eV": {"zero-point": -0.32, "spin–orbit": 0.0}, "dissociation_energy_of_iPrOH⁺_into_these_in_ωB97M-V_eV": 0.15}, {"dissociative ionisation": "e⁻ + iPrOH → OiPr + H⁺ + 2 e⁻", "eV": {"ωB97M-V": 17.88, "PBE0-D3(BJ)": 17.91, "r²SCAN-D4": 17.83, "B2GP-PLYP-D3(BJ)": 17.98, "CCSD(T)": 18.1}, "agreement": "They agree on its sign, and span 0.27 eV (2% of ωB97M-V's).", "of_which_eV": {"zero-point": -0.37, "spin–orbit": 0.0}, "dissociation_energy_of_iPrOH⁺_into_these_in_ωB97M-V_eV": 8.04}, {"dissociative attachment": "e⁻ + iPrOH → OiPr⁻ + H", "eV": {"ωB97M-V": 2.7, "PBE0-D3(BJ)": 2.64, "r²SCAN-D4": 2.55, "B2GP-PLYP-D3(BJ)": 2.62, "CCSD(T)": 2.68}, "agreement": "They agree on its sign, and span 0.15 eV (6% of ωB97M-V's).", "of_which_eV": {"zero-point": -0.42, "spin–orbit": 0.0}}, {"dissociative attachment": "e⁻ + iPrOH → OiPr + H⁻", "eV": {"ωB97M-V": 3.66, "PBE0-D3(BJ)": 3.68, "r²SCAN-D4": 3.54, "B2GP-PLYP-D3(BJ)": 3.89, "CCSD(T)": 3.78}, "agreement": "They agree on its sign, and span 0.35 eV (10% of ωB97M-V's).", "of_which_eV": {"zero-point": -0.37, "spin–orbit": 0.0}}, {"ion pair": "e⁻ + iPrOH → OiPr⁺ (rearranged) + H⁻ + e⁻", "eV": {"ωB97M-V": 9.22, "PBE0-D3(BJ)": 9.34, "r²SCAN-D4": 9.23, "B2GP-PLYP-D3(BJ)": 9.48, "CCSD(T)": 9.44}, "agreement": "They agree on its sign, and span 0.26 eV (3% of ωB97M-V's).", "of_which_eV": {"zero-point": -0.32, "spin–orbit": 0.0}}]}, {"parts": [{"species": "(CH3)2COH", "spins": {"(CH3)2COH": "doublet", "(CH3)2COH⁺": "singlet", "(CH3)2COH⁻": "singlet"}, "in_ωB97M-V_eV": {"adiabatic ionisation energy": 6.04, "adiabatic electron affinity": -0.1}}, {"species": "H", "name": "hydrogen atom", "spins": {"H": "doublet", "H⁺": "singlet", "H⁻": "singlet"}, "in_ωB97M-V_eV": {"adiabatic ionisation energy": 13.45, "adiabatic electron affinity": 0.76}}], "thresholds": [{"bond dissociation energy at 0 K": "iPrOH → (CH3)2COH + H", "eV": {"ωB97M-V": 3.94, "PBE0-D3(BJ)": 3.75, "r²SCAN-D4": 3.69, "B2GP-PLYP-D3(BJ)": 3.87, "CCSD(T)": 3.99}, "agreement": "They agree on its sign, and span 0.30 eV (8% of ωB97M-V's).", "of_which_eV": {"zero-point": -0.38, "spin–orbit": 0.0}}, {"dissociative ionisation": "e⁻ + iPrOH → (CH3)2COH⁺ + H + 2 e⁻", "eV": {"ωB97M-V": 9.98, "PBE0-D3(BJ)": 9.92, "r²SCAN-D4": 9.91, "B2GP-PLYP-D3(BJ)": 9.99, "CCSD(T)": 10.16}, "agreement": "They agree on its sign, and span 0.25 eV (3% of ωB97M-V's).", "of_which_eV": {"zero-point": -0.32, "spin–orbit": 0.0}, "dissociation_energy_of_iPrOH⁺_into_these_in_ωB97M-V_eV": 0.15}, {"dissociative ionisation": "e⁻ + iPrOH → (CH3)2COH + H⁺ + 2 e⁻", "eV": {"ωB97M-V": 17.39, "PBE0-D3(BJ)": 17.38, "r²SCAN-D4": 17.3, "B2GP-PLYP-D3(BJ)": 17.45, "CCSD(T)": 17.59}, "agreement": "They agree on its sign, and span 0.29 eV (2% of ωB97M-V's).", "of_which_eV": {"zero-point": -0.38, "spin–orbit": 0.0}, "dissociation_energy_of_iPrOH⁺_into_these_in_ωB97M-V_eV": 7.55}, {"dissociative attachment": "e⁻ + iPrOH → (CH3)2COH⁻ + H", "eV": {"ωB97M-V": 4.04, "PBE0-D3(BJ)": 3.97, "r²SCAN-D4": 3.87, "B2GP-PLYP-D3(BJ)": 3.98, "CCSD(T)": 3.98}, "agreement": "They agree on its sign, and span 0.17 eV (4% of ωB97M-V's).", "of_which_eV": {"zero-point": -0.47, "spin–orbit": 0.0}}, {"dissociative attachment": "e⁻ + iPrOH → (CH3)2COH + H⁻", "eV": {"ωB97M-V": 3.18, "PBE0-D3(BJ)": 3.16, "r²SCAN-D4": 3.01, "B2GP-PLYP-D3(BJ)": 3.36, "CCSD(T)": 3.27}, "agreement": "They agree on its sign, and span 0.35 eV (11% of ωB97M-V's).", "of_which_eV": {"zero-point": -0.38, "spin–orbit": 0.0}}, {"ion pair": "e⁻ + iPrOH → (CH3)2COH⁺ + H⁻ + e⁻", "eV": {"ωB97M-V": 9.22, "PBE0-D3(BJ)": 9.34, "r²SCAN-D4": 9.23, "B2GP-PLYP-D3(BJ)": 9.48, "CCSD(T)": 9.44}, "agreement": "They agree on its sign, and span 0.26 eV (3% of ωB97M-V's).", "of_which_eV": {"zero-point": -0.32, "spin–orbit": 0.0}}]}, {"parts": [{"species": "CH3CH(CH2)OH", "spins": {"CH3CH(CH2)OH": "doublet", "CH3CH(CH2)OH⁺": "singlet", "CH3CH(CH2)OH⁻": "singlet"}, "in_ωB97M-V_eV": {"adiabatic ionisation energy, to CH3CH(CH2)OH⁺ (rearranged)": 5.65, "adiabatic electron affinity": 0.64}, "notes": ["CH3CH(CH2)OH⁺ has 1 stretched or broken C–H bond (2.08 Å) and 1 new C–H contact at a bonding distance (1.10 Å).", "In the search's def2-SVP, the lowest form with the neutral's bonds is a triplet 4.5 eV higher, which may not be a minimum."]}, {"species": "H", "name": "hydrogen atom", "spins": {"H": "doublet", "H⁺": "singlet", "H⁻": "singlet"}, "in_ωB97M-V_eV": {"adiabatic ionisation energy": 13.45, "adiabatic electron affinity": 0.76}}], "thresholds": [{"bond dissociation energy at 0 K": "iPrOH → CH3CH(CH2)OH + H", "eV": {"ωB97M-V": 4.33, "PBE0-D3(BJ)": 4.18, "r²SCAN-D4": 4.11, "B2GP-PLYP-D3(BJ)": 4.25, "CCSD(T)": 4.34}, "agreement": "They agree on its sign, and span 0.23 eV (5% of ωB97M-V's).", "of_which_eV": {"zero-point": -0.4, "spin–orbit": 0.0}}, {"dissociative ionisation": "e⁻ + iPrOH → CH3CH(CH2)OH⁺ (rearranged) + H + 2 e⁻", "eV": {"ωB97M-V": 9.98, "PBE0-D3(BJ)": 9.92, "r²SCAN-D4": 9.91, "B2GP-PLYP-D3(BJ)": 9.99, "CCSD(T)": 10.16}, "agreement": "They agree on its sign, and span 0.25 eV (3% of ωB97M-V's).", "of_which_eV": {"zero-point": -0.32, "spin–orbit": 0.0}, "dissociation_energy_of_iPrOH⁺_into_these_in_ωB97M-V_eV": 0.15}, {"dissociative ionisation": "e⁻ + iPrOH → CH3CH(CH2)OH + H⁺ + 2 e⁻", "eV": {"ωB97M-V": 17.78, "PBE0-D3(BJ)": 17.82, "r²SCAN-D4": 17.71, "B2GP-PLYP-D3(BJ)": 17.82, "CCSD(T)": 17.94}, "agreement": "They agree on its sign, and span 0.23 eV (1% of ωB97M-V's).", "of_which_eV": {"zero-point": -0.4, "spin–orbit": 0.0}, "dissociation_energy_of_iPrOH⁺_into_these_in_ωB97M-V_eV": 7.95}, {"dissociative attachment": "e⁻ + iPrOH → CH3CH(CH2)OH⁻ + H", "eV": {"ωB97M-V": 3.69, "PBE0-D3(BJ)": 3.69, "r²SCAN-D4": 3.65, "B2GP-PLYP-D3(BJ)": 3.69, "CCSD(T)": 3.69}, "agreement": "They agree on its sign, and span 0.04 eV (1% of ωB97M-V's).", "of_which_eV": {"zero-point": -0.44, "spin–orbit": 0.0}}, {"dissociative attachment": "e⁻ + iPrOH → CH3CH(CH2)OH + H⁻", "eV": {"ωB97M-V": 3.57, "PBE0-D3(BJ)": 3.6, "r²SCAN-D4": 3.43, "B2GP-PLYP-D3(BJ)": 3.74, "CCSD(T)": 3.61}, "agreement": "They agree on its sign, and span 0.31 eV (9% of ωB97M-V's).", "of_which_eV": {"zero-point": -0.4, "spin–orbit": 0.0}}, {"ion pair": "e⁻ + iPrOH → CH3CH(CH2)OH⁺ (rearranged) + H⁻ + e⁻", "eV": {"ωB97M-V": 9.22, "PBE0-D3(BJ)": 9.34, "r²SCAN-D4": 9.23, "B2GP-PLYP-D3(BJ)": 9.48, "CCSD(T)": 9.44}, "agreement": "They agree on its sign, and span 0.26 eV (3% of ωB97M-V's).", "of_which_eV": {"zero-point": -0.32, "spin–orbit": 0.0}}]}], "notes": ["In ωB97M-V the lowest dissociative ionisation here is e⁻ + iPrOH → CH3CH(CH2)OH⁺ (rearranged) + H + 2 e⁻, at 9.98 eV. It's the lowest in the other methods too.", "Of the thresholds given, the lowest whose ion keeps its own bonds is e⁻ + iPrOH → (CH3)2COH⁺ + H + 2 e⁻, at 9.98 eV.", "In ωB97M-V the lowest dissociative attachment here is e⁻ + iPrOH → iPr + OH⁻, at 2.30 eV. It's the lowest in the other methods too."]}, "structures": [{"species": "iPrOH", "spin": "singlet", "in_ωB97X-D3(BJ)": {"parts": [{"part": "CH3", "count": 1, "distances_Å": {"C–H": [1.092, 1.093, 1.093]}, "Hirshfeld_charge_e": 0.02}, {"part": "CH", "count": 1, "distances_Å": {"C–C": 1.518, "C–H": 1.1}, "Hirshfeld_charge_e": 0.04}, {"part": "CH3", "count": 1, "distances_Å": {"C–C": 1.523, "C–H": [1.093, 1.093, 1.095]}, "Hirshfeld_charge_e": 0.01}, {"part": "OH", "count": 1, "distances_Å": {"C–O": 1.428, "O–H": 0.961}, "Hirshfeld_charge_e": -0.07}], "zero_point_energy_eV": 2.96, "atoms_Å": "C 0.000 0.000 0.000; C 0.358 -1.459 -0.219; C -0.659 -2.402 0.412; O 1.654 -1.648 0.351; H -0.051 0.215 1.071; H 0.757 0.648 -0.446; H -0.968 0.230 -0.451; H 0.406 -1.655 -1.300; H -0.375 -3.447 0.253; H -0.721 -2.221 1.488; H -1.649 -2.254 -0.027; H 1.892 -2.575 0.257"}}, {"species": "iPrOH⁺", "spin": "doublet", "⟨S²⟩_in_ωB97M-V": 0.75, "starts_relaxed": {"by the learned potential": 46, "by DFT": 3}, "in_ωB97X-D3(BJ)": {"parts": [{"part": "CH3", "count": 1, "distances_Å": {"C–H": [1.086, 1.087, 1.088]}, "Hirshfeld_charge_e": 0.34, "Hirshfeld_spin": 0.39}, {"part": "CH", "count": 1, "distances_Å": {"C–C": 1.781, "C–H": 1.097}, "Hirshfeld_charge_e": 0.24, "Hirshfeld_spin": 0.22}, {"part": "CH3", "count": 1, "distances_Å": {"C–C": 1.497, "C–H": [1.089, 1.094, 1.096]}, "Hirshfeld_charge_e": 0.19, "Hirshfeld_spin": 0.06}, {"part": "OH", "count": 1, "distances_Å": {"C–O": 1.33, "O–H": 0.975}, "Hirshfeld_charge_e": 0.24, "Hirshfeld_spin": 0.33}], "zero_point_energy_eV": 2.886, "atoms_Å": "C 0.000 0.000 0.000; C 0.335 -1.710 -0.370; C -0.691 -2.551 0.324; O 1.613 -1.841 -0.025; H 0.029 0.036 1.086; H 0.787 0.558 -0.497; H -0.989 0.107 -0.439; H 0.267 -1.582 -1.457; H -0.540 -3.591 0.010; H -0.594 -2.496 1.412; H -1.698 -2.251 0.038; H 1.729 -2.264 0.846"}}], "run_times": ["ωB97X-D3(BJ) relaxations of a neutral species, with its vibrations, and its single points in four functionals and with spin–orbit coupling, and its ions at that structure, its Hartree–Fock orbitals and its dipole in small fields, in PySCF, 9 runs (1 to 12 atoms): 6 to 657 s each on 4 vCPUs (AMD EPYC).", "CCSD(T) in a quadruple-zeta basis, in PySCF, 11 runs (11 to 12 atoms): 40 to 615 s each on 8 vCPUs (AMD EPYC, Intel Xeon).", "search over the ions' shapes, conformers and spins, with the learned potential OrbMol-v2, 7 runs (4 to 12 atoms): 24 to 142 s each on 4 vCPUs (AMD EPYC).", "ωB97X-D3(BJ) relaxations of a cation, with its vibrations, and its single points in four functionals and with spin–orbit coupling, in PySCF, 9 runs (1 to 12 atoms): 4 to 786 s each on 4 vCPUs (AMD EPYC).", "ωB97X-D3(BJ) relaxations of an anion, in PySCF (12 atoms): 58 s on 4 vCPUs (AMD EPYC).", "search over shapes, conformers and spins, with the learned potential OrbMol-v2, 3 runs (8 to 11 atoms): 18 to 24 s each on 4 vCPUs (AMD EPYC).", "CCSD(T) in a quadruple-zeta basis, in PySCF, 15 runs (1 to 10 atoms): 4 to 157 s each on 4 vCPUs (AMD EPYC).", "ωB97X-D3(BJ) relaxations of an anion, with its vibrations, and its single points in four functionals and with spin–orbit coupling, in PySCF, 8 runs (1 to 11 atoms): 4 to 631 s each on 4 vCPUs (AMD EPYC)."]}